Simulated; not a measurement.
{"formula": "Ba5WN5", "space_group": "C2/m", "property": "refractive index and optical absorption", "method": {"name": "r²SCAN+rVV10 by independent particles, moved to HSE06's gap, without excitons, local fields, phonons or spin–orbit coupling", "program": "dft", "known_error": "In our tests on 54 crystals with direct gaps over 1.2 eV, it missed the refractive index measured below the gap by 3% on average, while Abbe numbers were about a quarter too high, and absorption near the edge was often only half the measured."}, "notes": ["If p, d or f levels of W form a band edge, spin–orbit coupling mixes them, which can brighten a weak or forbidden transition, though not one that parity forbids, and can shrink the spread between polarisations.", "Coordinates of k are in the reciprocal axes of the conventional cell."], "caution": "Some of these results are doubtful; see the notes after them.", "values": {"refractive_index_at_long_wavelengths": 3.1, "electronic_permittivity": 9.63, "refractive_index_at_589_nm": 2.48, "refractive_index_at_589_nm_by_polarisation": {"at 50° from c": 2.39, "along b": 2.41, "at 29° from a": 2.63}, "birefringence_at_long_wavelengths": 0.843, "birefringence_at_589_nm": 0.234, "abbe_number": null, "onset_of_direct_absorption_at_1_per_μm_eV": 0.64, "onset_above_band_gap_eV": 0.1, "onset_of_direct_absorption_at_10_per_μm_eV": 0.66, "direct_absorption_at_589_nm_per_μm": 9.7, "efficiency_of_an_ideal_solar_cell_0.5_μm_thick_by_direct_absorption_percent": 15.2}, "structure": {"cell": {"a": 10.713, "b": 12.099, "c": 9.423, "beta": 111.06}, "sites": [["Ba", "4i", 0.0804, 0, 0.2054], ["Ba", "4i", 0.3322, 0, 0.0063], ["Ba", "4i", 0.3906, 0, 0.6176], ["Ba", "8j", 0.1689, 0.2685, 0.7493], ["W", "4g", 0, 0.2427, 0], ["N", "4i", 0.3458, 0, 0.3092], ["N", "8j", 0.0636, 0.3312, 0.174], ["N", "8j", 0.1361, 0.15, 0.99]], "relaxed_in": "r²SCAN+rVV10", "starting_structure": "a guess, made by putting other elements into another crystal's structure, and relaxing or resizing it with learned potentials"}, "ground_state": {"method": "r²SCAN+rVV10", "program": "dft", "energy_above_hull_meV_per_atom": 3, "magnetic_order": "none"}, "notes_on_the_results": {"notes": ["Every transition is moved up by 0.20 eV, which makes the least direct gap 0.64 eV, as in HSE06. The band gap in HSE06 is 0.54 eV, and without phonons nothing is absorbed between the two.", "The transition across r²SCAN+rVV10's least direct gap, at the zone-boundary point k = (0, 1, 0), is weak: its Kane energy 2|p|²/m is 0.15 eV, as a mean over polarisations. No transition at that point up to 3.0 eV higher has a mean Kane energy of 1 eV. But absorption is strong just above that gap, so the transition across the least direct gap doesn't describe the edge.", "Some polarisation reaches 1 per μm at 0.64 eV, and at 1.50 eV all of them do, a spread of 0.86 eV. The first polarisation lies along b and the last along b, 0° apart.", "Up to 8 eV, the mean ε₂, smoothed, has peaks of 10 at 0.7 eV, 3.3 at 1.5 eV, 3.9 at 3.1 eV and 5.1 at 6.4 eV.", "Light of 589 nm lies above the direct gap, so the index there is the real part of a complex one, which we haven't tested and which can change fast with the wavelength. The mean index rises by 0.1641 from 656 to 486 nm, for an Abbe number of 9.0, which doesn't count, since the crystal absorbs at or near those wavelengths.", "Sunlight (AM1.5G) offers 65.5 mA/cm² above the band gap of 0.54 eV, of which a film 500 nm thick on a mirror, with no reflection at its front, absorbs 60.6 by direct transitions. With only the radiative loss of a perfect absorber with that gap, a film's efficiency would be 15.2%.", "The onsets share the error of HSE06's gap. In our tests on 27 semiconductors to which it gave under 1 eV, HSE06 missed the measured gap by 0.2 eV on average.", "The remaining notes are on the crystal's structure and ground state.", "In r²SCAN+rVV10, a gap as narrow as this crystal's is often half the real one, or less."]}, "run_times": {"this_property": ["HSE06 single point with band energies (22 atoms, 45 k-points, bands at 6 k-points): 59 s on 32 vCPUs (AMD EPYC).", "HSE06 single point (22 atoms, 45 k-points): 3.8 min on 32 vCPUs (AMD EPYC).", "r²SCAN+rVV10 single point with independent-particle optics, 2 runs (22 atoms, 63 k-points): 31 s (1 k-point for the optics, 88 empty bands) and 20 min (163 empty bands) on 16 vCPUs (AMD EPYC).", "Together these used 8.0 vCPU-hours."]}}